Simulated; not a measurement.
{"formula": "LiMgVO4", "space_group": "Cmcm", "property": "orbital make-up of the electronic states", "method": {"name": "r²SCAN, with Löwdin's projections of the states", "program": "our DFT code", "known_error": "In our tests on 61 crystals, our DFT code and VASP agreed within 0.05 eV on a centre and 1 point on a share nine times in ten, but another choice of orbitals often changes a share by 10 to 60% of itself, and typically moves a centre by 0.1 eV, or by 0.3 for an early metal's d and 0.7 for a metal's p."}, "notes": ["Our DFT code projects the states on free atoms' orbitals, made orthogonal by Löwdin's method, and our own script averages over energy, so counts and shares are approximate.", "A shell's centre is the mean energy of the middle 80% of its filled states, over all its element's atoms, and its marks are the means around their 10% and 90% points. Its count includes its share of the bonds, so a formally empty shell has one too.", "What a shell has below the lowest energy that is counted, as in the 2s bands of N, O and F, is left out, so its count can be short.", "Energies are from the valence-band top, and states are counted down to −12 eV. A shell may have gaps between its marks, so its centre is a mean and needn't be a level. Weight in a distant band can pull a mark far out, and the centre too.", "The shares of the highest filled and the lowest empty state are means over any states that are degenerate with them. Those within 0.3 eV can differ, since a flatter band nearby can outweigh that state.", "The rest of the states lies in shells that aren't named, such as most elements' outer s, or in no orbital, as between the atoms. Most metals' empty p shells aren't projected on, so their neighbours' counts and shares take in part of that weight.", "The remaining notes are on the crystal's structure and ground state.", "In a chromate or an alkali metal's vanadate, the gap in r²SCAN can be too wide, as four were by 15 to 23% in our tests."], "values": {"filled_shells": {"V 3d": {"electrons_per_atom": 2.9, "centre_eV": -3.11, "lower_mark_eV": -4.1, "upper_mark_eV": -1.8}, "O 2p": {"electrons_per_atom": 5.0, "centre_eV": -2.07, "lower_mark_eV": -3.8, "upper_mark_eV": -0.6}}, "shares_within_0.3_eV_of_the_valence_band_top_percent": {"O 2p": 95, "V 3d": 3, "the rest": 1}, "shares_within_0.3_eV_of_the_conduction_band_bottom_percent": {"V 3d": 70, "O 2p": 25, "the rest": 5}, "shares_of_the_highest_filled_state_percent": {"O 2p": 98, "V 3d": 1, "the rest": 2}, "shares_of_the_lowest_empty_state_percent": {"V 3d": 71, "O 2p": 22, "the rest": 6}}, "structure": {"cell": {"a": 5.624, "b": 8.571, "c": 6.216}, "sites": [["Li", "4c", 0, 0.3376, 0.25], ["Mg", "4a", 0, 0, 0], ["V", "4c", 0, 0.6455, 0.25], ["O", "8f", 0, 0.241, 0.5298], ["O", "8g", 0.2448, 0.5199, 0.25]], "relaxed_in": "r²SCAN", "starting_structure": "a measured one from the Crystallography Open Database"}, "ground_state": {"method": "r²SCAN", "program": "our DFT code", "energy_above_hull_meV_per_atom": 0, "magnetic_order": "none"}, "run_times": {"this_property": ["Our DFT code, r²SCAN single point with density of states (14 atoms, 144 k-points, 1,296-point k-mesh for the density of states): 12 s on 16 vCPUs (AMD EPYC)."]}}